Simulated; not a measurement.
{"formula": "Mn3PtN", "space_group": "Pm-3m", "property": "orbital make-up of the electronic states", "method": {"name": "r²SCAN, with Löwdin's projections of the states", "program": "our DFT code", "known_error": "In our tests on 61 crystals, our DFT code and VASP agreed within 0.05 eV on a centre and 1 point on a share nine times in ten, but another choice of orbitals often changes a share by 10 to 60% of itself, and typically moves a centre by 0.1 eV, or by 0.3 for an early metal's d and 0.7 for a metal's p."}, "notes": ["Our DFT code projects the states on free atoms' orbitals, made orthogonal by Löwdin's method, and our own script averages over energy, so counts and shares are approximate.", "A shell's centre is the mean energy of the middle 80% of its filled states, over all its element's atoms, and its marks are the means around their 10% and 90% points. Its count includes its share of the bonds, so a formally empty shell has one too.", "What a shell has below the lowest energy that is counted, as in the 2s bands of N, O and F, is left out, so its count can be short.", "Energies are from the Fermi level, and states are counted down to −12 eV. A shell may have gaps between its marks, so its centre is a mean and needn't be a level. Weight in a distant band can pull a mark far out, and the centre too.", "Densities of states are of both spins, and are converged to about 5%, except beside narrow peaks and in dips. Those at the Fermi level are averaged over about 0.1 eV, so beside a steep edge they take in its tail.", "The rest of the states lies in shells that aren't named, such as most elements' outer s, or in no orbital, as between the atoms. Most metals' empty p shells aren't projected on, so their neighbours' counts and shares take in part of that weight.", "These states are calculated without spin–orbit coupling, which would split Pt 5d.", "The remaining notes are on the crystal's structure and ground state.", "r²SCAN can give a metal moments that are too large, or that the real one lacks, and can choose the wrong order.", "r²SCAN's large moments on Mn made several metals' volumes over 5% too large in our tests."], "caution": "The crystal's structure or ground state is in some doubt; see the notes after the results.", "values": {"filled_shells": {"Mn 3d": {"electrons_per_atom": 5.4, "centre_eV": -3.44, "lower_mark_eV": -6.0, "upper_mark_eV": -1.5}, "Pt 5d": {"electrons_per_atom": 9.2, "centre_eV": -3.49, "lower_mark_eV": -5.0, "upper_mark_eV": -1.9}, "N 2p": {"electrons_per_atom": 4.4, "centre_eV": -6.21, "lower_mark_eV": -7.9, "upper_mark_eV": -2.5}}, "states_at_the_fermi_level_per_eV_per_atom": 0.35, "mean_states_per_eV_per_atom_in_ranges_from_the_fermi_level": {"−1.5 to 0 eV": 0.35, "−0.3 to 0 eV": 0.29, "0 to 0.3 eV": 0.43, "0 to 1.5 eV": 0.73}, "shares_at_the_fermi_level_percent": {"Mn 3d": 64, "Pt 5d": 14, "N 2p": 4, "the rest": 19}, "states_at_the_fermi_level_per_eV_per_atom_of_its_element": {"Mn 3d": 0.37, "Pt 5d": 0.24, "N 2p": 0.069}}, "structure": {"cell": {"a": 3.99}, "sites": [["Mn", "3c", 0, 0.5, 0.5], ["Pt", "1a", 0, 0, 0], ["N", "1b", 0.5, 0.5, 0.5]], "relaxed_in": "r²SCAN", "starting_structure": "a measured one from the Crystallography Open Database"}, "ground_state": {"method": "r²SCAN", "program": "our DFT code", "energy_above_hull_meV_per_atom": 0, "magnetic_order": "antiferromagnetic"}, "notes_on_the_results": {"notes": ["Within 1.5 eV of the Fermi level the density of states, per eV and atom and averaged over about 0.1 eV, is highest (1.40) at +1.00 eV. Within 1.5 eV of the Fermi level it is lowest (0.23) at −0.95 eV.", "The remaining notes are on the crystal's structure and ground state.", "In its magnetic order, a distortion strains the crystal by up to 2.1% and shifts atoms by up to 0.03 Å, which is averaged out in the structure that is given."]}, "run_times": {"this_property": ["Our DFT code, r²SCAN single point with density of states (10 atoms, 405 k-points, 2,304-point k-mesh for the density of states, spin-polarised): 22 s on 16 vCPUs (AMD EPYC)."]}}